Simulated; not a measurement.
{"formula": "ZnP4", "space_group": "P4_12_12", "property": "point defect", "of": {"defect": "S on P's site", "site": ["P", "8b", 0.0122, 0.8988, 0.1251]}, "method": {"name": "HSE06 supercell at one k-point, with the atoms held where r²SCAN left them after a search in PBEsol, and corrected for its size", "program": "VASP 6.6.1, with our DFT code for the band gap and the permittivities, and pydefect 0.10.1 for the correction"}, "notes": ["Charges from +1 to −1 were calculated, in a supercell of 80 atoms whose images lie 10.0 Å apart. There, at one mean-value k-point, away from Γ, VASP relaxed twelve defect structures with PBEsol, and then, with r²SCAN, the best at each charge that the defect held. A relaxation stops, often at its first step in the second functional, once it is predicted to gain under 4 meV more in the first or 8 meV in the second, and that gain is counted. One that runs out of steps may have up to 50 meV left. The size correction (after Kumagai and Oba) uses a static permittivity of 18 to 76 by axis. Of two sites it is on the one that is lowest at a charge of +1, by 0.69 eV in PBEsol. Its other charges were started only there, and on another site its levels may differ.", "Only the nearest neighbours are listed, so longer bonds may be left out.", "The remaining notes are on the crystal's structure and ground state.", "The gap in r²SCAN is typically 20 to 30% too narrow, by our tests."], "values": {"host_band_gap_eV": 1.55, "stable_charges": [1, -1], "transition_levels": [{"charges": "+1/-1", "above_valence_band_eV": 1.15, "below_conduction_band_eV": 0.4}]}, "structure": {"cell": {"a": 5.021, "c": 14.531}, "sites": [["Zn", "4a", 0.1969, 0.1969, 0], ["P", "8b", 0.0122, 0.8988, 0.1251], ["P", "8b", 0.0748, 0.6813, 0.799]], "relaxed_in": "r²SCAN", "starting_structure": "a calculated one from the Materials Project"}, "ground_state": {"method": "r²SCAN", "program": "our DFT code", "energy_above_hull_meV_per_atom": 49, "magnetic_order": "none"}, "notes_on_the_results": {"notes": ["VASP then ran HSE06 on three of the defect's structures and on the perfect cell, with the atoms held. Those are the states that were stable in r²SCAN or might become so, and the hybrid hasn't tested any other charge. The valence-band top is the perfect cell's highest level, moved by r²SCAN's step from its k-point to the true top, and the gap of 1.6 eV is HSE06's by our DFT code.", "As the Fermi level rises through the gap, the defect's charge goes from +1 to −1. (+1/−1) lies 1.15 eV above the valence-band top and 0.40 eV below the conduction-band bottom. It takes more than one electron at once (negative U), and there the charge 0 lies 0.17 eV higher.", "Counting from the valence-band top, the study from r²SCAN's energies, in the same gap, has (+1/−1) at 1.09 eV.", "At a charge of +1, it has 2 P at 2.15 Å, where P had 2 P at 2.19 Å and 2 Zn at 2.54 Å (of which 2 Zn are now 2.85 Å away). At a charge of −1, it has 1 P at 2.05 Å and 2 Zn at 2.58 Å, where P had 2 P at 2.19 Å and 2 Zn at 2.54 Å (of which 1 P is now 3.11 Å away), and one P atom has moved 0.8 Å away from the defect's site."], "on_the_method": {"known_error": "Twenty donors' levels were 0.13 eV from measured ones on average, but the eight deeper than 0.1 eV were 0.3 off and the worst 1.2."}}, "run_times": {"this_property": ["Our DFT code, r²SCAN single point (20 atoms, 32 k-points): 12 s on 4 vCPUs (AMD EPYC).", "Our DFT code, HSE06 single point with band energies (20 atoms, 50 k-points, bands at 4 k-points): 4.1 min on 16 vCPUs (AMD EPYC).", "Our DFT code, r²SCAN single point with band energies (20 atoms, 50 k-points, bands at 4 k-points): 13 s on 4 vCPUs (AMD EPYC).", "Our DFT code, r²SCAN DFPT Γ-point phonons, permittivity and Born charges with their ground state (20 atoms, 72 k-points, further k-points of its own for the field's response): 92 s on 16 vCPUs (AMD EPYC).", "Our DFT code, r²SCAN DFPT Γ-point phonons with their ground state (20 atoms, 256 k-points): 2.6 min on 16 vCPUs (AMD EPYC).", "pydefect, finite-size charge corrections, 13 runs: 2 to 4 s each on 4 vCPUs, summing to 37 s.", "Its runs, timed or not, include those on the perfect crystal, and the semilocal search for the defect's structures."]}}